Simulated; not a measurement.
{"formula": "AgAl2O2(PO4)", "space_group": "C2/c", "property": "effective masses", "method": {"name": "r²SCAN without spin–orbit coupling or phonons, as the bare bands' conductivity masses, averaged over each edge's carriers at 300 K", "program": "The DFT code and BoltzTraP2 26.3.1", "known_error": "We have no test on bands as narrow as its holes', whose masses depend strongly on the functional, and whose real carriers often hop as small polarons, while in our tests the electrons' masses of 12 semiconductors were 8% off HSE06's."}, "notes": ["A carrier's mass is the harmonic mean over directions.", "The distance to the next band is the least at one k-point, among the states within 0.1 eV of the edge.", "Coordinates of k are in the reciprocal axes of the conventional cell.", "The remaining notes are on the crystal's structure and ground state.", "r²SCAN puts Cu's and Ag's filled d levels too high, so such a compound's gap is typically 0.8 to 1.5 eV too narrow, and can close."], "structure": {"cell": {"a": 8.446, "b": 10.859, "c": 5.694, "beta": 113.92}, "sites": [["Ag", "4e", 0, 0.1016, 0.25], ["Al", "8f", 0.1278, 0.4224, 0.1531], ["P", "4e", 0, 0.8032, 0.25], ["O", "8f", 0.0831, 0.2733, 0.9942], ["O", "8f", 0.1242, 0.4486, 0.4607], ["O", "8f", 0.1344, 0.1106, 0.7147]], "relaxed_in": "r²SCAN", "starting_structure": "a calculated one from the Alexandria database"}, "values": {"electron_mass_mₑ": 0.53, "electron_masses_by_direction_mₑ": {"at 2° from the normal to the ab plane": 0.47, "along b": 0.53, "at 2° from a": 0.61}, "electron_density_of_states_mass_mₑ": 0.52, "effective_density_of_conduction_states_at_300_K_per_cm3": 9.5e+18, "conduction_bottom_at": "Γ", "distance_to_the_next_conduction_band_eV": 2.25, "hole_mass_mₑ": 7.8, "hole_masses_by_direction_mₑ": {"at 5° from c": 5.3, "along b": 8.7, "at 5° from the normal to the bc plane": 12}, "hole_density_of_states_mass_mₑ": 7.2, "effective_density_of_valence_states_at_300_K_per_cm3": 4.8e+20, "valence_top_at": "zone-boundary point k = (0, 1, 0)", "distance_to_the_next_valence_band_eV": 0.0}, "ground_state": {"method": "r²SCAN", "program": "dft", "energy_above_hull_meV_per_atom": 78, "magnetic_order": "none"}, "run_times": {"this_property": ["r²SCAN single point with band energies, 5 runs (20 atoms, 36 k-points): from 8 s (bands at 137 k-points) to 22 s (bands at 320 k-points) on 16 vCPUs (AMD EPYC), summing to 71 s.", "BoltzTraP2, band interpolation and Boltzmann transport (20 atoms, 5 bands, 464 irreducible k-points): 7 s on 4 vCPUs (AMD EPYC).", "Together these used 19 vCPU-minutes."]}}